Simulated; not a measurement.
{"title": "CF₄ breaking its C–F bond, on bare rutile TiO₂(110)", "sort": "an etchant's dissociation", "process": "chemical etching, by neutral molecules or atoms in a vacuum, with no ions, light or solvent", "equation": "the surface + CF₄(g) → CF₃ (on 1 O and 1 Ti) + F (on 1 Ti)", "notation": "A star marks an atom that is bound to the rest of the solid, a dot a dangling bond, and (g) one molecule or atom in the gas.", "surface": "bare rutile TiO₂(110).", "molecules": ["CF₄, carbon tetrafluoride"], "series": [{"series": "A molecule breaks one of its bonds on a bare surface (the surface: bare rutile TiO₂(110))", "what_changes": "the etchant", "here": "CF₄"}, {"series": "A molecule breaks one of its bonds on a bare surface (the etchant: CF₄)", "what_changes": "the surface and its site", "here": "bare rutile TiO₂(110)"}], "method": {"slab": "The slab was cut from the bulk crystal, with 3 trilayers, of which the lowest is held. Its back has split water, which stands in for the crystal below. For this record DFT relaxed all but the 54 held atoms of the slab's 126 (Ti₃₆H₁₂O₇₈), in a periodic cell of 10.97 by 10.97 Å at 72° (1.15 nm²) that is 25 Å high.", "dft": "Plane-wave PAW DFT in our DFT code, with a cutoff of 570 eV (around which the plane waves fade out), a 2×2 mesh of k-points shifted from Γ by 0.5 and 0.5 of a step, Gaussian smearing of 0.01 eV and a dipole correction. Each gas is one molecule in a box, at the same cutoff. Structures were converged on r²SCAN+rVV10's own forces, to 0.03 eV/Å unless a doubt says otherwise, by our optimiser, in which a learned potential only chooses the next point. Each energy is then a single point with a search for lower electronic states, magnetic ones included. The values in HSE06-D3(BJ), rev-vdW-DF2 and RPBE are such single points on r²SCAN+rVV10's structures, and not those methods' own minima or saddles. RPBE has no dispersion term, so can put a state that dispersion binds, as it does a large adsorbed molecule, far too high. VASP 6.6.1 repeated r²SCAN+rVV10's single points, with its own PAW datasets and a cutoff of 600 eV.", "search": "Paths were searched with the potential PET-MAD (PET-MAD-S 1.6, learned from r²SCAN without spin), with D3(BJ) added. From 1 choice of reacting atoms it relaxed 95 poses with the bonds half made, tried to climb from 1 of them to saddles, and drove the bonds from 10 other starts, and found 11 paths, repeats included. 2 of the lowest paths were then tried in DFT. The record gives one that runs downhill from the gas if there is one, and otherwise the lowest, preferring those without side reactions. Each saddle has a negative curvature in DFT, and was followed down on both sides. A lower path, or another reaction altogether, may exist. Any barrier between the gas and the path's start wasn't searched for in DFT. Beside those counts, a second search from 21 new starts, with another learned potential, offered DFT one further path. The path that is given came from it. The lowest product was sought from poses of the whole gas, and then by 426 relaxations in another learned potential, with the fragments set down at random sites or as in like cases' products. DFT relaxed 2 of the forms that those searches gave. The times that are listed leave out those searches' runs on the potentials.", "zero_point_terms": "They are harmonic, from the vibrations of 14 atoms at and around the reacting bonds, with all the others held.", "warnings": "The optimiser's points go through the program's interface for dynamics, which can warn of a trajectory's energy whenever the search jumps to an unrelated structure. A real change of electronic state at a given structure shows against its single point, and is then listed as a doubt."}, "known_errors": ["This sort of step hasn't been checked against measurements. Where 17 saddles from the same search were set against experiments, mostly for small molecules on silicon and metals, r²SCAN+rVV10's energy from the gas was off by 0.38 eV on average (70% of their mean size), and too low in 16.", "In a random 44 steps with a whole barrier, a harder search from another seed moved that by a mean 0.04 eV (3%), and lowered no highest saddle by over 0.05 eV, but in two it found only a barrier 0.3 or 0.5 eV (5 or 48%) higher. Of eight with a partial or stray path, it lowered one by 1.05 eV (75% of those barriers' mean). Of 11 with no barrier, it gave a saddle in one. ", "Energies are electronic ones, extrapolated to no smearing, with no zero-point, thermal or entropy terms and no spin–orbit coupling. They hold for this slab and coverage, and the slab's size wasn't varied for this case.", "The usual search tries only some starts, at nearby pairs of sites, so for a dissociation it can miss a much easier route, such as an attack from another side or by a farther atom."], "doubts": ["Some of these results are doubtful; see the notes after them."], "reacting_bonds": {"mechanism_searched": "One C–F bond parts. The halves were drawn towards open atoms of the surface, but are free to end anywhere, or to part further.", "site_and_mechanism": "with F drawn to Ti and C to O", "bonds_to_break": ["F128–C127"], "pairs_that_the_search_drew_together": ["Ti97–F128", "O121–C127"]}, "outcome": "One saddle was found on the path.", "values": [{"quantity": "barrier", "definition": "The energy of the saddle less that of the adsorbed complex. The path itself starts 0.07 eV above the latter, and no barrier between those two was calculated.", "eV": {"r²SCAN+rVV10": 2.38, "HSE06-D3(BJ)": 2.64, "rev-vdW-DF2": 2.25, "RPBE": 2.43, "r²SCAN+rVV10 in VASP": 2.39}, "agreement": "The slab's 3 methods with dispersion span 0.39 eV, or 16% of r²SCAN+rVV10's value.", "zero_point_term_to_add_eV": {"r²SCAN+rVV10": -0.04}}, {"quantity": "saddle's energy from the gas", "definition": "The energy of the saddle less that of the reactants apart. It's negative where the saddle lies below the gas's level.", "eV": {"r²SCAN+rVV10": 1.95, "HSE06-D3(BJ)": 2.34, "rev-vdW-DF2": 1.98, "RPBE": 2.72, "r²SCAN+rVV10 in VASP": 1.95}, "agreement": "The slab's 3 methods with dispersion agree on the sign, and span 0.39 eV, or 20% of r²SCAN+rVV10's value. RPBE, without dispersion, has the same sign as r²SCAN+rVV10.", "zero_point_term_to_add_eV": {"r²SCAN+rVV10": -0.02}}, {"quantity": "reverse barrier", "definition": "The energy of the saddle less that of the path's end.", "eV": {"r²SCAN+rVV10": 3.75, "HSE06-D3(BJ)": 3.95, "rev-vdW-DF2": 3.54, "RPBE": 3.39, "r²SCAN+rVV10 in VASP": 3.77}, "agreement": "The slab's 3 methods with dispersion span 0.41 eV, or 11% of r²SCAN+rVV10's value.", "zero_point_term_to_add_eV": {"r²SCAN+rVV10": -0.04}}, {"quantity": "largest rise", "definition": "Each method's own largest rise from one state to a later one, between the reactants and the products, among the states that it calculated. In r²SCAN+rVV10 it's from the adsorbed complex to the saddle.", "eV": {"r²SCAN+rVV10": 2.38, "HSE06-D3(BJ)": 2.64, "rev-vdW-DF2": 2.25, "RPBE": 2.72, "r²SCAN+rVV10 in VASP": 2.39}, "agreement": "The slab's 3 methods with dispersion span 0.39 eV, or 16% of r²SCAN+rVV10's value.", "zero_point_term_to_add_eV": {"r²SCAN+rVV10": -0.04}}, {"quantity": "adsorption energy", "definition": "The energy of the adsorbed complex less that of the reactants apart. It's negative where the gas binds, before it reacts. Only places near the reacting sites were searched.", "eV": {"r²SCAN+rVV10": -0.43, "HSE06-D3(BJ)": -0.3, "rev-vdW-DF2": -0.27, "RPBE": 0.29, "r²SCAN+rVV10 in VASP": -0.44}, "agreement": "The slab's 3 methods with dispersion agree on the sign, and span 0.16 eV, or 37% of r²SCAN+rVV10's value. RPBE, without dispersion, has the opposite sign to r²SCAN+rVV10.", "zero_point_term_to_add_eV": {"r²SCAN+rVV10": 0.02}}, {"quantity": "reaction energy", "definition": "The energy of the path's end less that of the reactants apart. It's negative where the step releases energy. The product is the minimum in which this path ends, and may not be the lowest.", "eV": {"r²SCAN+rVV10": -1.8, "HSE06-D3(BJ)": -1.61, "rev-vdW-DF2": -1.56, "RPBE": -0.67, "r²SCAN+rVV10 in VASP": -1.81}, "agreement": "The slab's 3 methods with dispersion agree on the sign, and span 0.24 eV, or 13% of r²SCAN+rVV10's value. RPBE, without dispersion, has the same sign as r²SCAN+rVV10.", "zero_point_term_to_add_eV": {"r²SCAN+rVV10": 0.01}}], "rate_constants": {"about": "log₁₀ of rates in s⁻¹ over one saddle at one site, by harmonic transition-state theory. Each takes its method's energies, and r²SCAN+rVV10's quantum vibrations of the atoms that the zero-point terms cover, with those under 50 cm⁻¹ raised to that. The spread is that of the methods with dispersion. It isn't the whole error, since tunnelling, other paths, anharmonic motion and the other atoms' entropy are left out. None is given where a barrier is too low for the theory, or from a molecule that the method binds by under 3kT. They haven't been checked against measurements, and aren't rates of growth or etching.", "tables": [{"of": "From the gas over the saddle. It's for a free site and an ideal gas at 1 Torr, and holds while adsorbed molecules mostly desorb again. None is given where they would mostly fill the site.", "rates": [{"celsius": 25, "log10_per_second": {"r²SCAN+rVV10": -31.2, "HSE06-D3(BJ)": -37.9, "rev-vdW-DF2": -31.8, "RPBE": -44.4}, "spread_in_decades": 6.7}, {"celsius": 250, "log10_per_second": {"r²SCAN+rVV10": -16.8, "HSE06-D3(BJ)": -20.6, "rev-vdW-DF2": -17.1, "RPBE": -24.3}, "spread_in_decades": 3.8}, {"celsius": 600, "log10_per_second": {"r²SCAN+rVV10": -8.9, "HSE06-D3(BJ)": -11.1, "rev-vdW-DF2": -9.0, "RPBE": -13.3}, "spread_in_decades": 2.2}]}, {"of": "From the adsorbed complex over the saddle. The molecule can desorb instead, so this doesn't rank gases by how readily they react.", "rates": [{"celsius": 25, "log10_per_second": {"r²SCAN+rVV10": -27.5, "HSE06-D3(BJ)": -31.8, "rev-vdW-DF2": -25.3, "RPBE": null}, "spread_in_decades": 6.5}, {"celsius": 250, "log10_per_second": {"r²SCAN+rVV10": -10.3, "HSE06-D3(BJ)": -12.8, "rev-vdW-DF2": -9.1, "RPBE": null}, "spread_in_decades": 3.7}, {"celsius": 600, "log10_per_second": {"r²SCAN+rVV10": -1.2, "HSE06-D3(BJ)": -2.7, "rev-vdW-DF2": -0.4, "RPBE": null}, "spread_in_decades": 2.3}]}, {"of": "Backwards from the path's end over the saddle.", "rates": [{"celsius": 25, "log10_per_second": {"r²SCAN+rVV10": -49.8, "HSE06-D3(BJ)": -53.2, "rev-vdW-DF2": -46.2, "RPBE": -43.7}, "spread_in_decades": 7.0}, {"celsius": 250, "log10_per_second": {"r²SCAN+rVV10": -22.5, "HSE06-D3(BJ)": -24.5, "rev-vdW-DF2": -20.5, "RPBE": -19.1}, "spread_in_decades": 4.0}, {"celsius": 600, "log10_per_second": {"r²SCAN+rVV10": -8.1, "HSE06-D3(BJ)": -9.2, "rev-vdW-DF2": -6.8, "RPBE": -6.0}, "spread_in_decades": 2.4}]}]}, "notes": ["A separate search over sites and conformers found no product of this equation alone that lies more than 0.05 eV below this path's."], "states": {"about": "All of these are r²SCAN+rVV10's, unless a key names another method. An atom's number is its place in the cell, and a bonded neighbour is any atom within about 1.3 times the sum of the covalent radii, which at a saddle can be a mere contact. Energies count from the surface before the step, with any arriving gas far away. An imaginary wavenumber is from DFT's curvature along a direction that the optimiser's model gave, so its size is a lower limit. Stiff vibrations are the harmonic ones above 1300 cm⁻¹, of the atoms around the reacting bonds alone. A slab's gap and edges are those of the whole thin slab at its k-points, surface states and underside included, so they aren't the material's own. Those points omit Γ, so they can overstate even the slab's gap, and serve only to compare states. Where a molecule has no bound empty level, its LUMO is a state of its box. The dipole is the whole cell's, and is positive where its positive end is on top.", "in_order": [{"state": "the surface before the step", "is": "a minimum", "bonded_neighbours_Å": {"Ti97": "O85 1.80, O109 1.94, O118 1.94, O114 1.94, O117 1.94", "O121": "Ti108 1.82, Ti103 1.82"}, "bader_charges_e": {"Ti97": 2.33, "O121": -1.04}, "gap_eV": {"r²SCAN+rVV10": 2.38, "HSE06-D3(BJ)": 3.51}, "band_edges_from_the_vacuum_eV": {"r²SCAN+rVV10": {"highest_filled": -7.6, "lowest_empty": -5.22}, "HSE06-D3(BJ)": {"highest_filled": -8.33, "lowest_empty": -4.82}}, "dipole_e_Å": -0.52}, {"state": "the arriving gas", "is": "a molecule of CF₄", "lengths_Å": {"F128–C127": 1.32}, "bonded_neighbours_Å": {"C127": "F129 1.32, F128 1.32, F131 1.32, F130 1.32", "F128": "C127 1.32"}, "bader_charges_e": {"C127": 2.66, "F128": -0.66}, "homo_lumo_gap_eV": {"r²SCAN+rVV10": 10.81, "HSE06-D3(BJ)": 11.9}}, {"state": "the adsorbed complex", "is": "a minimum off the path, the lowest that was found with the gas whole, which may lie at another site", "energy_eV": -0.43, "lengths_Å": {"F128–C127": 1.34, "F128–Ti97": 2.66, "F130–Ti102": 2.67}, "bonded_neighbours_Å": {"Ti97": "O85 1.80, O117 1.94, O114 1.94, O118 1.94, O109 1.94", "Ti102": "O90 1.80, O117 1.93, O114 1.94, O116 1.94, O113 1.95", "C127": "F129 1.31, F131 1.31, F130 1.34, F128 1.34", "F128": "C127 1.34", "F130": "C127 1.34"}, "bader_charges_e": {"Ti97": 2.33, "Ti102": 2.33, "C127": 2.65, "F128": -0.68, "F130": -0.67, "sum over the atoms from the gas": -0.01}, "gap_eV": {"r²SCAN+rVV10": 2.38, "HSE06-D3(BJ)": 3.52}, "dipole_e_Å": -0.32}, {"state": "the path's start", "is": "a minimum", "energy_eV": -0.37, "lengths_Å": {"F128–C127": 1.36, "Ti97–F128": 2.51, "O121–C127": 3.34}}, {"state": "the saddle", "is": "a saddle", "energy_eV": 1.95, "lengths_Å": {"F128–C127": 2.22, "Ti97–F128": 1.89, "O121–C127": 2.4}, "imaginary_wavenumber_per_cm": 248, "stiff_vibrations_per_cm": [1452, 1542], "bonded_neighbours_Å": {"Ti97": "F128 1.89, O109 1.94, O114 1.94, O117 1.97, O118 1.98, O85 2.02", "O121": "Ti108 1.88, Ti103 1.88", "C127": "F129 1.25, F131 1.26, F130 1.27", "F128": "Ti97 1.89"}, "bader_charges_e": {"Ti97": 2.41, "O121": -1.1, "C127": 2.61, "F128": -0.67, "sum over the atoms from the gas": 0.05}, "gap_eV": {"r²SCAN+rVV10": 1.09, "HSE06-D3(BJ)": 2.1}, "dipole_e_Å": 0.44}, {"state": "the path's end", "is": "a minimum", "energy_eV": -1.8, "lengths_Å": {"F128–C127": 4.27, "Ti97–F128": 1.75, "O121–C127": 1.3}, "stiff_vibrations_per_cm": [1323], "bonded_neighbours_Å": {"Ti97": "F128 1.75, O118 1.95, O117 1.95, O109 1.97, O114 1.97, O85 2.28", "O121": "C127 1.30, Ti108 2.16, Ti103 2.16", "C127": "O121 1.30, F130 1.32, F129 1.32, F131 1.46", "F128": "Ti97 1.75"}, "bader_charges_e": {"Ti97": 2.4, "O121": -1.3, "C127": 2.51, "F128": -0.59, "sum over the atoms from the gas": -0.06}, "gap_eV": {"r²SCAN+rVV10": 2.4, "HSE06-D3(BJ)": 3.56}, "dipole_e_Å": -0.78, "other_bonds_since_the_reactants": "Ti100–F131 formed, and O85–Ti97 parted"}]}, "structures": {"about": "Positions in Å of the reacting groups and the atoms that hold them, with the vacuum along +z. The minima and saddles are r²SCAN+rVV10's. The slab is periodic in its plane, so two bonded atoms may be printed a cell apart.", "the path's start": "O85 3.32 10.46 12.86; Ti97 3.33 10.45 14.67; Ti100 -0.50 15.68 14.64; Ti103 2.61 13.94 15.01; Ti108 0.22 12.19 15.01; O109 3.81 12.31 14.96; O114 1.41 10.55 14.96; O117 2.85 8.58 14.93; O118 5.25 10.34 14.93; O121 1.42 13.06 16.07; C127 2.89 10.98 18.24; F128 3.43 10.33 17.17; F129 1.58 10.91 18.15; F130 3.31 10.37 19.33; F131 3.30 12.22 18.22", "the saddle": "O85 3.32 10.46 12.87; Ti97 3.27 10.53 14.89; Ti100 -0.52 15.70 14.63; Ti103 2.61 13.98 14.93; Ti108 0.18 12.19 14.94; O109 3.83 12.39 14.80; O114 1.33 10.55 14.80; O117 2.84 8.61 14.97; O118 5.23 10.36 14.96; O121 1.50 12.95 16.05; C127 2.20 12.23 18.22; F128 3.07 10.81 16.75; F129 1.12 11.59 18.22; F130 3.18 11.71 18.85; F131 2.19 13.49 18.29", "the path's end": "O85 3.33 10.45 12.84; Ti97 3.35 10.42 15.13; Ti100 -0.44 15.60 14.70; Ti103 2.76 14.00 14.81; Ti108 0.11 12.06 14.81; O109 3.79 12.32 14.94; O114 1.40 10.57 14.94; O117 2.85 8.55 14.91; O118 5.29 10.33 14.91; O121 1.29 13.24 16.19; C127 0.84 13.85 17.24; F128 3.35 10.42 16.88; F129 0.04 13.11 18.00; F130 1.78 14.39 18.00; F131 0.00 14.99 16.89"}, "notes_on_the_results": {"doubts": ["Binding on this face swings with the number of layers. On the bare slab, split water is bound about 0.1 eV (8%) more strongly than the mean for six and seven layers, and NH₃ within 2% of it. The slab's highest filled level lies in its lower half, about 0.3 eV inside the upper half's gap."]}, "run_times": ["search for the step's paths with the learned potential PET-MAD and D3(BJ) (131 atoms): 1,239 s on 16 vCPUs (Intel Xeon).", "starts for a second search with the learned potential PET-MAD and D3(BJ) (131 atoms): 308 s on 8 vCPUs (AMD EPYC).", "searches for saddles and their ends with a learned potential, and not DFT (131 atoms): 32 s on one shared H100.", "single points on a second search's paths with the learned potential PET-MAD and D3(BJ) (131 atoms): 72 s on 4 vCPUs (AMD EPYC).", "r²SCAN+rVV10 relaxation in our DFT code, with the learned potential PET-MAD choosing the steps, 5 runs (126 to 131 atoms): 129 to 532 s each on 16 vCPUs (AMD EPYC 9755, Intel Xeon, Intel Xeon 6975P-C).", "r²SCAN+rVV10 single point in our DFT code, with a search for lower electronic states, 8 runs (126 to 131 atoms): 201 to 1,430 s each on 16 vCPUs (AMD EPYC, AMD EPYC 9755, Intel Xeon, Intel Xeon 6975P-C).", "r²SCAN+rVV10 relaxation of a molecule in our DFT code, with the learned potential PET-MAD choosing the steps (5 atoms): 15 s on 8 vCPUs (AMD EPYC).", "r²SCAN+rVV10 single point of a molecule in our DFT code, with a search for lower electronic states (5 atoms): 16 s on 8 vCPUs (AMD EPYC).", "r²SCAN+rVV10 search for saddles and their ends in our DFT code, with the learned potential PET-MAD choosing the steps (131 atoms): 1,699 s on 16 vCPUs (AMD EPYC).", "rev-vdW-DF2 single point of a molecule in our DFT code, with a search for lower electronic states (5 atoms): 10 s on 8 vCPUs (AMD EPYC).", "RPBE single point of a molecule in our DFT code, with a search for lower electronic states (5 atoms): 5 s on 8 vCPUs (AMD EPYC).", "HSE06-D3(BJ) single point of a molecule in our DFT code, with a search for lower electronic states (5 atoms): 13 s on 8 vCPUs (AMD EPYC).", "rev-vdW-DF2 single point in our DFT code, with a search for lower electronic states (126 atoms): 541 s on 16 vCPUs (Intel Xeon).", "RPBE single point in our DFT code, with a search for lower electronic states (126 atoms): 94 s on 16 vCPUs (AMD EPYC).", "HSE06-D3(BJ) single point in our DFT code, with a search for lower electronic states (126 atoms): 2,989 s on 16 vCPUs (Intel Xeon).", "rev-vdW-DF2 single points on 3 structures in our DFT code, with a search for lower electronic states (131 atoms): 581 s on 16 vCPUs (Intel Xeon).", "RPBE single points on 3 structures in our DFT code, with a search for lower electronic states (131 atoms): 381 s on 16 vCPUs (AMD EPYC).", "HSE06-D3(BJ) single points on 3 structures in our DFT code, with a search for lower electronic states (131 atoms): 5,983 s on 16 vCPUs (Intel Xeon).", "r²SCAN+rVV10 force constants by finite differences in our DFT code, 4 runs (126 to 131 atoms): 1,245 to 3,224 s each on 16 vCPUs (AMD EPYC, Intel Xeon).", "r²SCAN+rVV10 force constants by finite differences in our DFT code (5 atoms): 65 s on 8 vCPUs (AMD EPYC)."]}